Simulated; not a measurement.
{"formula": "Ba2P2Se6", "space_group": "P2_1/c", "property": "point defect", "of": {"defect": "N on Se's site", "site": ["Se", "4e", 0.1455, 0.2022, 0.9633]}, "method": {"name": "HSE06 supercell at one k-point, with the atoms held where r²SCAN+rVV10 left them after a search in PBEsol, and corrected for its size", "program": "VASP 6.6.1, with our DFT code for the band gap and the permittivities, and pydefect 0.10.1 for the correction", "known_error": "Only two deep acceptors' levels were checked, which were 0.06 and 0.13 eV deeper than measured."}, "notes": ["Only the nearest neighbours are listed, so longer bonds may be left out.", "The remaining notes are on the crystal's structure and ground state.", "The gap in r²SCAN+rVV10 is typically 20 to 30% too narrow, by our tests."], "caution": "Some of these results are doubtful; see the notes after them.", "structure": {"cell": {"a": 7.045, "b": 7.857, "c": 12.437, "beta": 123.68}, "sites": [["Ba", "4e", 0.2099, 0.0921, 0.2499], ["P", "4e", 0.1049, 0.6117, 0.0598], ["Se", "4e", 0.1455, 0.2022, 0.9633], ["Se", "4e", 0.2839, 0.7063, 0.9734], ["Se", "4e", 0.3257, 0.5175, 0.2571]], "relaxed_in": "r²SCAN+rVV10", "starting_structure": "a measured one from the Crystallography Open Database"}, "values": {"host_band_gap_eV": 3.13, "stable_charges": [1, 0, -1], "transition_levels": [{"charges": "+1/0", "above_valence_band_eV": 0.39, "below_conduction_band_eV": 2.75}, {"charges": "0/-1", "above_valence_band_eV": 0.95, "below_conduction_band_eV": 2.18}]}, "ground_state": {"method": "r²SCAN+rVV10", "program": "our DFT code", "energy_above_hull_meV_per_atom": 0, "magnetic_order": "none"}, "notes_on_the_results": {"notes": ["Charges from +1 to −1 were calculated, in a supercell of 60 atoms whose images lie 10.6 Å apart. There, at one mean-value k-point, away from Γ, VASP relaxed twelve defect structures with PBEsol, and then, with r²SCAN+rVV10, the best at each charge that the defect held. A relaxation stops, often at its first step in the second functional, once it is predicted to gain under 4 meV more in the first or 8 meV in the second, and that gain is counted. One that runs out of steps may have up to 50 meV left. The size correction (after Kumagai and Oba) uses a static permittivity of 8.8 to 10.3 by axis. Of three sites it is on the one that is lowest at a charge of −1, by 0.15 and 0.15 eV in PBEsol. Its other charges were started only there, and on another site its levels may differ.", "VASP then ran HSE06 on three of the defect's structures and on the perfect cell, with the atoms held. Those are the states that were stable in r²SCAN or might become so, and the hybrid hasn't tested any other charge. The valence-band top is the perfect cell's highest level, moved by r²SCAN's step from its k-point to the true top, and the gap of 3.1 eV is HSE06's by our DFT code.", "As the Fermi level rises through the gap, the defect's charge goes from +1 to 0, then −1. (+1/0) lies 0.39 eV above the valence-band top and 2.75 eV below the conduction-band bottom. (0/−1) lies 0.95 eV above the valence-band top and 2.18 eV below the conduction-band bottom.", "Counting from the valence-band top, the study from r²SCAN+rVV10's energies, in the same gap, has (+1/0) at 0.24 eV; (0/−1) at 0.90 eV.", "At a charge of −1, it has 1 P at 1.56 Å, where Se had 1 P at 2.18 Å, and lies 0.5 Å off the site. At a charge of 0, with one unpaired electron and 64% of the atoms' spin on one N, it has 1 P at 1.59 Å, where Se had 1 P at 2.18 Å, and lies 1.0 Å off the site. At a charge of +1, it has 1 P at 1.63 Å, where Se had 1 P at 2.18 Å, and lies 1.5 Å off the site.", "HSE06 often makes so wide a gap too narrow, by a few tenths of an eV or, in the widest, by over 2 eV, so levels may lie further from one edge or both than is given, and one just inside the true gap may be missed.", "The remaining notes are on the crystal's structure and ground state.", "Learned potentials relaxed some other structures of this formula and put them higher, and DFT didn't calculate them, so one may still be lower."]}, "run_times": {"this_property": ["Our DFT code, r²SCAN single point, 2 runs (20 atoms): 11 s (24 k-points) and 58 s (72 k-points) on 4 vCPUs (Intel Xeon).", "Our DFT code, r²SCAN single point with band energies, 2 runs (20 atoms, 24 k-points): 19 s (bands at 65 k-points) and 27 s (bands at 55 k-points) on 16 vCPUs (AMD EPYC).", "Our DFT code, r²SCAN single point with band energies, 2 runs (20 atoms): 26 s (24 k-points, bands at 15 k-points) and 27 s (36 k-points, bands at 4 k-points) on 4 vCPUs.", "Our DFT code, HSE06 single point with band energies (20 atoms, 24 k-points, bands at 3 k-points): 3.5 min on 32 vCPUs (AMD EPYC).", "Our DFT code, r²SCAN DFPT Γ-point phonons, permittivity and Born charges with their ground state (20 atoms, 36 k-points, further k-points of its own for the field's response): 2.4 min on 16 vCPUs (AMD EPYC).", "pydefect, finite-size charge corrections, 13 runs: 2 to 3 s each on 4 vCPUs, summing to 27 s.", "Its runs, timed or not, include those on the perfect crystal, and the semilocal search for the defect's structures."]}}